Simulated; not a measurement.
{"material": "β-Al₁.₅Ga₀.₅O₃/β-Al₀.₅Ga₁.₅O₃ on β-AlGaO₃(001)", "family": "junctions of β-Ga₂O₃'s alloys", "design": {"substrate": "beta-AlGaO3", "face": "001", "first": "beta-Al1.5Ga0.5O3", "second": "beta-Al0.5Ga1.5O3"}, "junction": "β-Al₁.₅Ga₀.₅O₃/β-Al₀.₅Ga₁.₅O₃ on β-AlGaO₃(001)", "structure": "β-gallia", "substrate": "β-AlGaO₃", "face": "(001)", "method": {"program": "dft", "version": "0.2.0 for most permittivities and relaxations of superlattices", "settings": "PAW at 520 eV. Each layer is relaxed in r²SCAN as a strained bulk crystal. Its band edges are those of a dielectric-dependent hybrid, which is PBE0 with its share of exact exchange set once to the inverse of the layer's electronic permittivity in r²SCAN. r²SCAN adds the shifts from a finer k-mesh and from spin–orbit coupling. The potentials at the atoms of an r²SCAN superlattice line up the two layers, whose middles are held while the interfaces relax, and the barriers are the mean of its two interfaces'."}, "check_against_measurements": {"summary": "The barrier for electrons was compared with 10 measured junctions of β-(Al,Ga)₂O₃ on β-Ga₂O₃ (Bhuiyan et al., 2020, 2021 and 2023; Wakabayashi et al., 2018), each a valence offset from photoemission plus measured gaps, with up to 52% Al, which was rounded to eighths. Its mean error was 0.07 eV in a value and 0.12 eV in a change between two junctions, but nine of the ten come from one laboratory and are uncertain by 0.15 to 0.2 eV, and four are on (100), which isn't offered here since its calculated value depends by up to 0.2 eV on where the alloy's cell is cut. The barrier for holes, on which the type of alignment rests, failed its check, and the face's effect, alloys with In or more Al, other substrates and the gaps are unchecked.", "properties": {"barrier for electrons": {"bar": "met", "least_change_taken_as_resolved": "0.2 eV"}}, "failed": {"barrier for holes": "an error in a change of 0.133 eV, against a bar of 0.06 and 0.125 for predicting no change"}}, "warnings": "An alloy is one small ordered cell, the interfaces are undoped, and the atoms don't vibrate. Whether a layer could be grown, or would relax its strain, separate or take another structure, is untested.", "definitions": "The barrier for electrons is the second layer's conduction edge less the first's, and that for holes is the first's valence edge less the second's. Of the four methods, the last is the result, and the only one that the check against measurements speaks of. The substrate only sets the lattice in the plane. Strain is positive under tension, against a lattice that in an alloy is interpolated linearly between calculated ones.", "barriers_from_the_first_layer_into_the_second_eV": {"r²SCAN": {"electrons": -0.905, "holes": 0.036}, "HSE06": {"electrons": -0.855, "holes": -0.011}, "dielectric-dependent hybrid": {"electrons": -0.989, "holes": -0.261}, "that hybrid with spin–orbit coupling": {"electrons": -0.989, "holes": -0.26}}, "calculated_alignment": "straddling (type I)", "layers": [{"material": "β-Al₁.₅Ga₀.₅O₃", "is_an_ordered_model_of_an_alloy": true, "strains_along_the_cell_vectors_in_the_plane_percent": [0.94, 1.09], "principal_strains_in_the_plane_percent": [0.94, 1.09], "strain_along_the_growth_percent": -0.62, "mean_bonds_A": {"Al–O": 1.939, "Al–O in tetrahedra": 1.777, "Ga–O in tetrahedra": 1.843}, "electronic_permittivity_r2scan": 3.16, "share_of_exact_exchange": 0.316, "orbitals_of_the_edges_r2scan": {"valence": {"O 2p": 0.98, "Al 3p": 0.01}, "conduction": {"O 2s": 0.3, "O 2p": 0.084, "Al 3s": 0.263, "Al 3p": 0.015, "Ga 4s": 0.336}}, "gap_eV": {"r²SCAN": 4.336, "HSE06": 5.466, "dielectric-dependent hybrid": 6.909, "that hybrid with spin–orbit coupling": 6.909}, "structure_before_relaxing_A": {"symbols": ["O", "O", "O", "O", "O", "O", "O", "O", "O", "O", "O", "O", "Al", "Al", "Al", "Al", "Al", "Ga", "Al", "Ga"], "cell": [[12.031, 0.0, 0.0], [0.0, 2.974, 0.0], [-1.361651, 0.0, 5.465754]], "positions": [[1.835333, 0.0, 0.601233], [7.850833, 1.487, 0.601233], [5.617432, 0.0, 1.404699], [11.632932, 1.487, 1.404699], [9.354596, 0.0, 2.388534], [3.339096, 1.487, 2.388534], [1.314754, 0.0, 3.077219], [7.330254, 1.487, 3.077219], [5.051917, 0.0, 4.061055], [-0.963583, 1.487, 4.061055], [8.834016, 0.0, 4.864521], [2.818516, 1.487, 4.864521], [7.512902, 0.0, 1.716247], [1.497402, 1.487, 1.716247], [3.156447, 0.0, 3.749507], [9.171947, 1.487, 3.749507], [10.669072, 0.0, 1.120479], [4.653572, 1.487, 1.120479], [0.000278, 0.0, 4.345274], [6.015778, 1.487, 4.345274]]}, "structure_after_relaxing_A": {"symbols": ["O", "O", "O", "O", "O", "O", "O", "O", "O", "O", "O", "O", "Al", "Al", "Al", "Al", "Al", "Ga", "Al", "Ga"], "cell": [[12.031, 0.0, 0.0], [0.0, 2.974, 0.0], [-1.395696, 0.0, 5.464611]], "positions": [[1.722427, -0.0, 0.595255], [7.842349, 1.487, 0.630036], [5.691074, 0.0, 1.434092], [11.601504, 1.487, 1.407299], [9.372116, -0.0, 2.366756], [3.250734, 1.487, 2.37423], [1.263188, 0.0, 3.097855], [7.38457, 1.487, 3.090381], [4.94423, -0.0, 4.030519], [-0.9662, 1.487, 4.057312], [8.912877, 0.0, 4.869356], [2.792955, 1.487, 4.834575], [7.53922, 0.0, 1.743433], [1.423049, 1.487, 1.715823], [3.096084, -0.0, 3.721178], [9.212255, 1.487, 3.748788], [10.683268, 0.0, 1.124776], [4.654395, 1.487, 1.134556], [-0.047964, -0.0, 4.339835], [5.980909, 1.487, 4.330055]]}}, {"material": "β-Al₀.₅Ga₁.₅O₃", "is_an_ordered_model_of_an_alloy": true, "strains_along_the_cell_vectors_in_the_plane_percent": [-0.91, -1.1], "principal_strains_in_the_plane_percent": [-1.1, -0.91], "strain_along_the_growth_percent": 0.57, "mean_bonds_A": {"Al–O": 1.931, "Ga–O": 1.98, "Ga–O in tetrahedra": 1.838}, "electronic_permittivity_r2scan": 3.55, "share_of_exact_exchange": 0.282, "orbitals_of_the_edges_r2scan": {"valence": {"O 2p": 0.984, "Ga 4p": 0.005, "Ga 3d": 0.006}, "conduction": {"O 2s": 0.309, "O 2p": 0.047, "Al 3s": 0.072, "Ga 4s": 0.555, "Ga 4p": 0.016}}, "gap_eV": {"r²SCAN": 3.467, "HSE06": 4.6, "dielectric-dependent hybrid": 5.659, "that hybrid with spin–orbit coupling": 5.659}, "structure_before_relaxing_A": {"symbols": ["O", "O", "O", "O", "O", "O", "O", "O", "O", "O", "O", "O", "Al", "Ga", "Al", "Ga", "Ga", "Ga", "Ga", "Ga"], "cell": [[12.031, 0.0, 0.0], [0.0, 2.974, 0.0], [-1.389428, 0.0, 5.62705]], "positions": [[1.832278, 0.0, 0.618976], [7.847778, 1.487, 0.618976], [5.610293, 0.0, 1.446152], [11.625793, 1.487, 1.446152], [9.342457, 0.0, 2.459021], [3.326957, 1.487, 2.459021], [1.299115, 0.0, 3.168029], [7.314615, 1.487, 3.168029], [5.031279, 0.0, 4.180898], [-0.984221, 1.487, 4.180898], [8.809294, 0.0, 5.008075], [2.793794, 1.487, 5.008075], [7.50418, 0.0, 1.766894], [1.48868, 1.487, 1.766894], [3.137393, 0.0, 3.860156], [9.152893, 1.487, 3.860156], [10.663377, 0.0, 1.153545], [4.647877, 1.487, 1.153545], [-0.021805, 0.0, 4.473505], [5.993695, 1.487, 4.473505]]}, "structure_after_relaxing_A": {"symbols": ["O", "O", "O", "O", "O", "O", "O", "O", "O", "O", "O", "O", "Al", "Ga", "Al", "Ga", "Ga", "Ga", "Ga", "Ga"], "cell": [[12.031, 0.0, 0.0], [0.0, 2.974, 0.0], [-1.392103, 0.0, 5.624868]], "positions": [[1.887959, 0.0, 0.627967], [7.81489, 1.487, 0.657035], [5.651659, -0.0, 1.436089], [11.634934, 1.487, 1.441801], [9.28224, 0.0, 2.427054], [3.363568, 1.487, 2.508157], [1.356657, -0.0, 3.197814], [7.27533, 1.487, 3.116711], [4.987238, 0.0, 4.18878], [-0.996037, 1.487, 4.183067], [8.750939, -0.0, 4.996901], [2.824007, 1.487, 4.967833], [7.462554, 0.0, 1.771528], [1.499101, 1.487, 1.797265], [3.176344, -0.0, 3.85334], [9.139796, 1.487, 3.827603], [10.616364, -0.0, 1.136373], [4.632333, 1.487, 1.130732], [0.022533, 0.0, 4.488496], [6.006564, 1.487, 4.494136]]}}], "superlattice": {"thicknesses_A": {"β-Al₀.₅Ga₁.₅O₃": 14.1, "β-Al₁.₅Ga₀.₅O₃": 13.7}, "atoms_held": [1, 4, 7, 10, 13, 16, 19, 21, 23, 25, 26, 28, 31, 34, 37, 39, 41, 44, 46, 48, 51, 53, 54, 56, 58, 60, 63, 66, 69, 72, 75, 78, 80, 82, 85, 88, 91, 93, 95, 98], "structure_before_relaxing_A": {"symbols": ["O", "O", "O", "O", "O", "O", "O", "O", "O", "O", "O", "O", "O", "O", "O", "O", "O", "O", "O", "O", "O", "O", "O", "O", "O", "O", "O", "O", "O", "O", "Al", "Al", "Al", "Ga", "Ga", "Ga", "Al", "Al", "Ga", "Ga", "Ga", "Ga", "Ga", "Ga", "Ga", "Ga", "Ga", "Ga", "Ga", "Ga", "O", "O", "O", "O", "O", "O", "O", "O", "O", "O", "O", "O", "O", "O", "O", "O", "O", "O", "O", "O", "O", "O", "O", "O", "O", "O", "O", "O", "O", "O", "Al", "Al", "Al", "Al", "Al", "Al", "Al", "Al", "Al", "Al", "Al", "Al", "Ga", "Ga", "Al", "Al", "Al", "Ga", "Ga", "Ga"], "cell": [[12.031, 0.0, 0.0], [0.0, 2.974, 0.0], [5.061502, 0.0, 27.723698]], "positions": [[1.887959, 0.0, 0.627967], [12.526856, 0.0, 6.252835], [11.134753, 0.0, 11.877703], [7.81489, 1.487, 0.657035], [6.422787, 1.487, 6.281903], [5.030684, 1.487, 11.906771], [5.651659, 0.0, 1.436089], [4.259556, 0.0, 7.060957], [2.867453, 0.0, 12.685825], [11.634934, 1.487, 1.441801], [10.242831, 1.487, 7.066669], [8.850728, 1.487, 12.691537], [9.28224, 0.0, 2.427054], [7.890137, 0.0, 8.051922], [6.498034, 0.0, 13.67679], [3.363568, 1.487, 2.508157], [1.971465, 1.487, 8.133025], [12.610362, 1.487, 13.757893], [1.356657, 0.0, 3.197814], [11.995554, 0.0, 8.822682], [7.27533, 1.487, 3.116711], [5.883227, 1.487, 8.741579], [4.987238, 0.0, 4.18878], [3.595135, 0.0, 9.813648], [11.034963, 1.487, 4.183067], [9.64286, 1.487, 9.807935], [8.750939, 0.0, 4.996901], [7.358836, 0.0, 10.621769], [2.824007, 1.487, 4.967833], [13.462904, 1.487, 10.592701], [7.462554, 0.0, 1.771528], [6.070451, 0.0, 7.396396], [4.678348, 0.0, 13.021264], [1.499101, 1.487, 1.797265], [12.137998, 1.487, 7.422133], [10.745895, 1.487, 13.047001], [3.176344, 0.0, 3.85334], [1.784241, 0.0, 9.478208], [9.139796, 1.487, 3.827603], [7.747693, 1.487, 9.452471], [10.616364, 0.0, 1.136373], [9.224261, 0.0, 6.761241], [7.832158, 0.0, 12.386109], [4.632333, 1.487, 1.130732], [3.24023, 1.487, 6.7556], [13.879127, 1.487, 12.380468], [12.053533, 0.0, 4.488496], [10.66143, 0.0, 10.113364], [6.006564, 1.487, 4.494136], [4.614461, 1.487, 10.119004], [9.575322, 0.0, 17.38973], [8.179625, 0.0, 22.854342], [3.664243, 1.487, 17.424511], [14.299548, 1.487, 22.889122], [13.543969, 0.0, 18.228567], [12.148273, 0.0, 23.693178], [7.423398, 1.487, 18.201774], [6.027702, 1.487, 23.666385], [5.194011, 0.0, 19.161231], [15.829315, 0.0, 24.625842], [11.103628, 1.487, 19.168705], [9.707932, 1.487, 24.633316], [10.511778, 0.0, 14.427719], [9.116082, 0.0, 19.89233], [7.720386, 0.0, 25.356941], [4.60216, 1.487, 14.420245], [15.237465, 1.487, 19.884856], [13.841768, 1.487, 25.349468], [14.19282, 0.0, 15.360383], [12.797124, 0.0, 20.824994], [11.401428, 0.0, 26.289605], [8.28239, 1.487, 15.387176], [6.886694, 1.487, 20.851788], [5.490998, 1.487, 26.316398], [6.130467, 0.0, 16.19922], [4.734771, 0.0, 21.663832], [15.370076, 0.0, 27.128442], [12.041546, 1.487, 16.16444], [10.645849, 1.487, 21.62905], [9.250154, 1.487, 27.093661], [15.392115, 0.0, 18.537908], [13.996419, 0.0, 24.00252], [9.275943, 1.487, 18.510298], [7.880247, 1.487, 23.97491], [12.344674, 0.0, 15.051042], [10.948978, 0.0, 20.515653], [9.553282, 0.0, 25.980264], [6.429846, 1.487, 15.078652], [5.03415, 1.487, 20.543264], [15.669454, 1.487, 26.007874], [6.505162, 0.0, 17.919252], [5.109466, 0.0, 23.383862], [12.50729, 1.487, 17.929032], [11.111594, 1.487, 23.393642], [9.200626, 0.0, 15.669699], [7.80493, 0.0, 21.13431], [6.409234, 0.0, 26.598921], [3.1985, 1.487, 15.65992], [13.833804, 1.487, 21.12453], [12.438108, 1.487, 26.589141]]}, "structure_after_relaxing_A": {"symbols": ["O", "O", "O", "O", "O", "O", "O", "O", "O", "O", "O", "O", "O", "O", "O", "O", "O", "O", "O", "O", "O", "O", "O", "O", "O", "O", "O", "O", "O", "O", "Al", "Al", "Al", "Ga", "Ga", "Ga", "Al", "Al", "Ga", "Ga", "Ga", "Ga", "Ga", "Ga", "Ga", "Ga", "Ga", "Ga", "Ga", "Ga", "O", "O", "O", "O", "O", "O", "O", "O", "O", "O", "O", "O", "O", "O", "O", "O", "O", "O", "O", "O", "O", "O", "O", "O", "O", "O", "O", "O", "O", "O", "Al", "Al", "Al", "Al", "Al", "Al", "Al", "Al", "Al", "Al", "Al", "Al", "Ga", "Ga", "Al", "Al", "Al", "Ga", "Ga", "Ga"], "cell": [[12.031, 0.0, 0.0], [0.0, 2.974, 0.0], [5.061502, 0.0, 27.723698]], "positions": [[1.8222, -0.0, 0.577382], [12.526856, 0.0, 6.252835], [11.118357, -0.0, 11.87915], [7.829042, 1.487, 0.667849], [6.422787, 1.487, 6.281903], [5.052928, 1.487, 11.912935], [5.66802, 0.0, 1.444873], [4.259556, 0.0, 7.060957], [2.891689, 0.0, 12.701653], [11.624228, 1.487, 1.492022], [10.242831, 1.487, 7.066669], [8.835271, 1.487, 12.646763], [9.284375, 0.0, 2.431052], [7.890137, 0.0, 8.051922], [6.524855, 0.0, 13.71581], [3.35255, 1.487, 2.496854], [1.971465, 1.487, 8.133025], [12.582358, 1.487, 13.728437], [1.357748, -0.0, 3.194246], [11.995554, 0.0, 8.822682], [7.279106, 1.487, 3.122451], [5.883227, 1.487, 8.741579], [4.983573, -0.0, 4.180391], [3.595135, 0.0, 9.813648], [11.031879, 1.487, 4.20268], [9.64286, 1.487, 9.807935], [8.750939, 0.0, 4.996901], [7.340893, -0.0, 10.613545], [2.824007, 1.487, 4.967833], [13.470443, 1.487, 10.597818], [7.475133, 0.0, 1.788917], [6.070451, 0.0, 7.396396], [4.718053, 0.0, 13.034859], [1.493861, 1.487, 1.771201], [12.137998, 1.487, 7.422133], [10.712352, 1.487, 13.040661], [3.163695, -0.0, 3.853754], [1.784241, 0.0, 9.478208], [9.146964, 1.487, 3.833613], [7.747693, 1.487, 9.452471], [10.626289, 0.0, 1.144429], [9.224261, 0.0, 6.761241], [7.811956, -0.0, 12.376832], [4.647444, 1.487, 1.158158], [3.24023, 1.487, 6.7556], [13.89125, 1.487, 12.382358], [12.053533, 0.0, 4.488496], [10.658731, -0.0, 10.11327], [6.006564, 1.487, 4.494136], [4.618842, 1.487, 10.121948], [9.561536, -0.0, 17.38182], [8.179625, 0.0, 22.854342], [3.671067, 1.487, 17.429104], [14.299548, 1.487, 22.889122], [13.543969, 0.0, 18.228567], [12.144751, -0.0, 23.68771], [7.423398, 1.487, 18.201774], [6.025945, 1.487, 23.676636], [5.194011, 0.0, 19.161231], [15.829854, -0.0, 24.621253], [11.103628, 1.487, 19.168705], [9.712083, 1.487, 24.640195], [10.535578, 0.0, 14.464309], [9.116082, 0.0, 19.89233], [7.722733, 0.0, 25.358236], [4.574806, 1.487, 14.392561], [15.237465, 1.487, 19.884856], [13.832839, 1.487, 25.340773], [14.216948, 0.0, 15.372046], [12.797124, 0.0, 20.824994], [11.41559, 0.0, 26.299249], [8.267612, 1.487, 15.350023], [6.886694, 1.487, 20.851788], [5.485294, 1.487, 26.346326], [6.114529, -0.0, 16.199674], [4.734771, 0.0, 21.663832], [15.329735, -0.0, 27.080185], [12.0642, 1.487, 16.168179], [10.645849, 1.487, 21.62905], [9.261437, 1.487, 27.105907], [15.392115, 0.0, 18.537908], [13.984084, -0.0, 24.001707], [9.275943, 1.487, 18.510298], [7.886107, 1.487, 23.979943], [12.38592, 0.0, 15.061632], [10.948978, 0.0, 20.515653], [9.56423, 0.0, 25.996199], [6.399212, 1.487, 15.070449], [5.03415, 1.487, 20.543264], [15.665537, 1.487, 25.982139], [6.502439, -0.0, 17.919031], [5.109466, 0.0, 23.383862], [12.510716, 1.487, 17.93187], [11.111594, 1.487, 23.393642], [9.184275, -0.0, 15.659501], [7.80493, 0.0, 21.13431], [6.418583, 0.0, 26.60238], [3.208363, 1.487, 15.662249], [13.833804, 1.487, 21.12453], [12.449969, 1.487, 26.616455]]}}, "run_times": ["r²SCAN relaxation of a strained layer in the DFT code, 2 runs (20 atoms): 17 to 27 s each on 16 vCPUs (AMD EPYC, Intel Xeon).", "r²SCAN bands and permittivity of a strained layer in the DFT code, 2 runs (20 atoms): 56 to 81 s each on 16 vCPUs (AMD EPYC).", "r²SCAN, HSE06, dielectric-dependent hybrid and spin–orbit levels of a strained layer in the DFT code, 2 runs (20 atoms): 45 to 67 s each on 16 vCPUs (AMD EPYC).", "r²SCAN relaxation of the superlattice (100 atoms): 63 s on 16 vCPUs (AMD EPYC)."]}